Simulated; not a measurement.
{"step": "Rh(CH2CHCH2)3* → Rh(CH2CHCH2)2(CH2CHCH)* + H*", "face": "RhAl(110)", "about": "Part of a network of reactions for the thermal atomic layer deposition of RhAl on itself. The slab was cut from the crystal at rev-vdW-DF2's lattice (a = 2.990 Å), and is 6.4 Å thick, with its lowest 50% of atoms held and Al and Rh outermost. In rev-vdW-DF2 it had the lowest surface energy of 8 endings of 5 low-index faces that aren't polar, each in its smallest cell, at chemical potentials midway between those of the film's equilibria with its two neighbouring solids. In rev-vdW-DF2's tests of this slab with Cl, CO and an adatom, a finer k-mesh than the energies' moved an energy of adsorption by up to 0.04 eV (2.3%), a wider cell (where the site was the same) by 0.009 eV (0.5%), and more held layers by 0.06 eV (3.7%), where the percentages are of those energies' mean size.", "method": "Plane-wave PAW DFT in our DFT code. rev-vdW-DF2 made the structures and vibrations, from starts that learned potentials proposed, and r²SCAN+rVV10, optB88-vdW and RPBE are single points on those structures. optB88-vdW is close kin to rev-vdW-DF2, so their agreement shows little, and RPBE has no dispersion, so it binds large fragments too weakly. A star marks what is adsorbed. Each fragment is alone in its cell on a clean face, where a film that grows is crowded and rough. Energies are electronic, with no zero-point energy unless they say so. The slab is Al56Rh56, with its lowest 56 atoms held, in a cell of 1.77 nm² by 27.5 Å, with a dipole correction. Its k-mesh is 2×2 shifted for structures and 2×2 shifted for energies, which are extrapolated from a Gaussian smearing of 0.2 eV. Each energy had a search for lower electronic states. rev-vdW-DF2's also tested for a magnet, and the other methods have spin only where it found one. Wavenumbers are with the slab held still, so by the reduced mass the stretch of a bond to one of its atoms is too low, by up to about half where that atom is much the lighter. Reactants and products are each at their lowest found, and apart, from runs that aren't among those timed here. For a metal complex that any cycle doses, a whole silane, H2, O2, O3 and N2O, that is only among the forms in which it lands from the gas. Free molecules and solids were relaxed in rev-vdW-DF2 too, in cells and meshes of their own, and each method has one cutoff for them and the slab. Atoms count as bonded within 1.22 times the sum of their covalent radii plus 0.1 Å, and hollows of different stacking aren't told apart.", "search": "The learned potential PET-MAD began 18 scans and 40 guesses with the bonds half made, and refined the lowest, which it also tried at 24 other places. Another learned potential climbed from 32 copies of the lowest tops. DFT tried 4 of the lowest paths, and a lower one may exist. Moves between sites and conformers are taken to be faster than the step. One calculator jumped between all these structures, which is the likely cause of any warning on its trajectory's energy.", "known_errors": ["Against 15 barriers of small molecules on Ru, Rh, Ir and NiAl, derived from measurements (three are those of functionals that match molecular beams, one of them RPBE), the mean absolute error was 0.41 eV (46% of the mean size) in rev-vdW-DF2, 0.50 (55%) in r²SCAN+rVV10, 0.35 (39%) in optB88-vdW and 0.16 (18%) in RPBE. On average rev-vdW-DF2 put the 7 from the gas 0.56 eV (77%) too low, the 5 splittings on the surface 0.29 eV (31%) too low and the 3 recombinations 0.28 eV (22%) too high. In rev-vdW-DF2, 29 differences between them of over 0.2 eV (0.87 on average) were 58% off, and 86% had the right sign. So rev-vdW-DF2 missed our pass mark (0.2 eV and 25%, with differences under 50% off and 85% right in sign). RPBE met it. Trends between faces are barely tested. No measured case had a halogen, a precursor or a large ligand, or was on Mo or a silicide.", "In all 26 whole reactions that were checked against tabulated enthalpies (of metal halides, carbonyls and RuO₄), all four methods put the way from the gaseous precursor to the film too far uphill, by a mean 1.6 to 1.9 eV a molecule (47% to 57% of the mean size). Their spread doesn't show this error, and how it's shared among the steps is unknown.", "A random 162 steps were searched again on PET-MAD alone, about three times as hard and from another seed. In rev-vdW-DF2 its top was over 0.1 eV lower (about 14% of a typical barrier) in 24, and that much higher in 11. Only 10 of the lower ones were converged saddles that lead to the products, and those were at most 0.5 eV lower.", "As a test of the program alone, VASP made r²SCAN+rVV10 single points on the same structures for 1099 steps of smaller fragments without spin. Its barriers differed from our DFT code's by a mean 0.004 eV (0.6% of their mean size), and by at most 0.03."], "outcome": "The top is a saddle that was converged on DFT's forces, with a negative curvature along its mode. DFT relaxations from its two sides gave the structures before and after it. Those could stop at 0.05 eV/Å, so either may be a shelf and no true minimum.", "top_above_the_reactants_eV": {"rev-vdW-DF2": 0.57, "r²SCAN+rVV10": 0.59, "optB88-vdW": 0.61, "RPBE": 0.71, "range": "0.14 eV, 23% of their mean size (0.04 eV without RPBE)"}, "top_above_the_free_molecule_eV": {"rev-vdW-DF2": -0.23, "r²SCAN+rVV10": -0.45, "optB88-vdW": -0.21, "RPBE": 1.12, "range": "1.57 eV, 312% of their mean size (0.24 eV without RPBE)", "signs": "differ, but only by RPBE's"}, "reaction_energy_eV": {"rev-vdW-DF2": -1.66, "r²SCAN+rVV10": -1.82, "optB88-vdW": -1.44, "RPBE": -0.46, "range": "1.36 eV, 101% of their mean size (0.38 eV without RPBE)", "signs": "agree"}, "rates": {"about": "By transition-state theory, at kT/h over the highest in free energy of the top and the two sides, with no tunnelling, diffusion or count of equivalent paths. Where two fragments meet, a constant is per site, and is to be multiplied by both coverages. The adsorbate's atoms vibrate harmonically on a rigid slab, with imaginary modes and those under 50 cm⁻¹ raised to that, which understates the entropy of what is loosely bound.", "°C": [200, 300, 400], "forward": {"rev-vdW-DF2_zero_point_change_to_the_top_eV": -0.13, "rev-vdW-DF2_prefactor_over_the_top_at_300_°C_per_s": "4.7e+12", "log10_rate_constant_per_s": {"rev-vdW-DF2": [8.0, 8.9, 9.5], "r²SCAN+rVV10": [7.7, 8.6, 9.3], "optB88-vdW": [7.6, 8.5, 9.2], "RPBE": [6.4, 7.6, 8.4], "range": [1.6, 1.3, 1.1], "range_without_RPBE": [0.4, 0.4, 0.3]}}, "backward": {"rev-vdW-DF2_zero_point_change_to_the_top_eV": 0.07, "rev-vdW-DF2_prefactor_over_the_top_at_300_°C_per_s": "3.1e+14", "log10_rate_constant_per_s": {"rev-vdW-DF2": [-10.0, -5.7, -2.7], "r²SCAN+rVV10": [-12.0, -7.3, -4.0], "optB88-vdW": [-8.0, -4.0, -1.2], "RPBE": [1.2, 3.5, 5.2], "range": [13.2, 10.8, 9.2], "range_without_RPBE": [4.0, 3.3, 2.8]}}, "from_the_gas": {"about": "Of an ideal gas that is trapped at every collision, and then either leaves or takes this step, on 15 sites a nm².", "collisions_per_site_and_s_at_10_Pa": [5400.0, 4900.0, 4500.0], "log10_chance_per_collision": {"rev-vdW-DF2": [-1.3, -1.8, -2.1], "r²SCAN+rVV10": [0.0, -0.3, -0.6], "optB88-vdW": [-1.6, -2.0, -2.3], "RPBE": [-15.7, -13.7, -12.3], "range": [15.7, 13.4, 11.7], "range_without_RPBE": [1.6, 1.7, 1.7]}}}, "in_rev-vdW-DF2": {"apart": {"Rh(CH2CHCH2)3*": "C to 1 Rh (×2)", "Rh(CH2CHCH2)2(CH2CHCH)*": "Rh to 2 Al and 2 Rh; C to 1 Rh (×6)", "H*": "H to 1 Al and 2 Rh"}, "along_the_path": {"before": {"eV_against_the_top_on_the_structures_mesh": -0.43, "parting_C7–H9_Å": 1.13, "bonded": "C to 1 Rh; H to 1 Rh"}, "top": {"eV_against_the_top_on_the_structures_mesh": 0.0, "parting_C7–H9_Å": 1.62, "bonded": "C to 1 Al and 1 Rh; H to 1 Rh"}, "after": {"eV_against_the_top_on_the_structures_mesh": -0.46, "parting_C7–H9_Å": 2.64, "bonded": "C to 1 Al and 2 Rh; H to 1 Rh (×2)"}}, "at_the_top": {"bonds_to_the_slab_Å": {"C7–Rh(s)": [2.16], "C7–Al(s)": [2.3], "H9–Rh(s)": [1.65]}, "own_bonds_Å": {"Rh1–C2": 2.2, "Rh1–C5": 2.17, "C2–C5": 1.42, "Rh1–C7": 2.52, "C5–C7": 1.44, "Rh1–C10": 2.16, "Rh1–C13": 2.14, "C10–C13": 1.43, "Rh1–C15": 2.24, "C13–C15": 1.41, "Rh1–C18": 2.22, "Rh1–C21": 2.18, "C18–C21": 1.41, "Rh1–C23": 2.23, "C21–C23": 1.41}, "bader_charge_e": -0.19, "bader_charges_e": {"Rh1": 0.53, "C2": -0.1, "C5": -0.08, "C7": -0.52, "C10": -0.09, "C13": -0.05, "C15": -0.1, "C18": -0.12, "C21": -0.04, "C23": -0.12}, "work_function_eV": {"clean": 5.02, "with_it": 3.99}, "d_band_centre_of_the_bonded_atoms_when_clean_eV": -1.62, "largest_move_of_a_slab_atom_Å": 0.17, "wavenumbers_cm-1": "725i 26 31 45 62 80 99 126 163 191 193 213 246 286 307 327 337 370 376 392 403 451 505 523 549 597 741 748 758 764 772 839 886 898 905 906 919 925 938 940 968 973 983 1003 1010 1117 1184 1198 1200 1211 1215 1217 1376 1381 1383 1454 1458 1458 1482 1492 1612 2839 2987 3003 3008 3016 3027 3035 3059 3062 3096 3113 3113 3117 3119", "structure_Å": "Rh1 0.00 0.00 3.89; C2 0.01 -2.20 3.97; H3 -1.02 -2.55 4.01; H4 0.69 -2.66 4.69; C5 0.56 -1.76 2.73; H6 1.64 -1.82 2.57; C7 -0.27 -1.21 1.69; H8 -1.34 -1.28 1.94; H9 0.01 0.38 1.56; C10 1.05 0.34 5.74; H11 0.94 -0.41 6.53; H12 0.84 1.36 6.05; C13 1.98 0.10 4.69; H14 2.52 -0.85 4.63; C15 1.99 0.99 3.60; H16 1.78 2.05 3.74; H17 2.54 0.74 2.69; C18 -2.21 -0.04 4.11; H19 -2.65 -0.78 4.78; H20 -2.59 -0.06 3.09; C21 -1.68 1.15 4.65; H22 -1.66 1.30 5.73; C23 -0.95 2.01 3.80; H24 -1.24 2.12 2.74; H25 -0.43 2.87 4.22; Al(s) 0.36 -2.64 0.01; Rh(s) 0.23 -0.01 -0.03"}}, "notes": ["Rh(CH2CHCH2)3* is taken as it lands from the gas, with no full bond from its Rh to the slab. A form with one may be much lower, and may be the one in which it lands on another face.", "Whatever has over nine atoms other than H is in a wider cell than the rest. Each energy is taken against its own cell's clean slab.", "In RPBE the reactant lies above the free molecule at this structure, so that method's rates here mean little."], "run_times": ["a search for a fragment's poses with the learned potential PET-MAD (137 atoms): 1,357 s on 16 vCPUs (Intel Xeon).", "a search for a step's saddles with the learned potential PET-MAD (137 atoms): 2,186 s on 16 vCPUs (AMD EPYC).", "rev-vdW-DF2 search for a saddle and its ends in our DFT code, with the learned potential PET-MAD choosing the steps, 2 runs (137 atoms): 1,751 to 5,574 s each on 16 vCPUs (Intel Xeon).", "rev-vdW-DF2 relaxation of a slab in our DFT code (112 atoms): 67 s on 16 vCPUs (AMD EPYC).", "rev-vdW-DF2 single point on a slab in our DFT code, with a search for lower electronic states, 3 runs (112 to 137 atoms): 45 to 396 s each on 16 vCPUs (AMD EPYC).", "r²SCAN+rVV10 single point on a slab in our DFT code, with a search for lower electronic states, 2 runs (112 to 137 atoms): 139 to 311 s each on 16 vCPUs (AMD EPYC, Intel Xeon).", "optB88-vdW single point on a slab in our DFT code, with a search for lower electronic states, 2 runs (112 to 137 atoms): 38 to 63 s each on 16 vCPUs (AMD EPYC).", "RPBE single point on a slab in our DFT code, with a search for lower electronic states, 2 runs (112 to 137 atoms): 48 to 51 s each on 16 vCPUs (AMD EPYC).", "searches for saddles and their ends with a learned potential, and not DFT (137 atoms): 28 s on one shared H100.", "rev-vdW-DF2 force constants of an adsorbate by finite differences in our DFT code, 5 runs (137 atoms): 870 to 3,515 s each on 16 vCPUs (AMD EPYC, Intel Xeon)."]}